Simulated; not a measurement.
{"formula": "Ti3ZnIn2", "space_group": "P4/mmm", "property": "magnetic moments under pressure", "method": {"name": "r²SCAN, from cells of slightly less and more volume with the shape and atoms relaxed, at 0 K", "program": "dft", "known_error": "In our tests of r²SCAN on three strongly magnetic metals, the net moment's fall with pressure was within 12% of the measured one in two of them, but three times too small in YFe₂, and in 29 crystals whose d ln m/d ln V was 1 or more, another meta-GGA found no magnetic order in half, and typically differed by a factor of two in the rest."}, "notes": ["The remaining notes are on the crystal's structure and ground state.", "r²SCAN can give a metal moments that are too large, or that the real one lacks, and can choose the wrong order."], "caution": "The crystal's structure or ground state is in some doubt; see the notes after the results.", "structure": {"cell": {"a": 2.942, "c": 12.405}, "sites": [["Ti", "1a", 0, 0, 0], ["Ti", "2g", 0, 0, 0.3526], ["Zn", "1d", 0.5, 0.5, 0.5], ["In", "2h", 0.5, 0.5, 0.1744]], "relaxed_in": "r²SCAN", "starting_structure": "a calculated one from the Alexandria database"}, "values": {"log_moment_slope_with_log_volume": 1.61, "hydrostatic_bulk_modulus_GPa": 105}, "ground_state": {"method": "r²SCAN", "program": "dft", "energy_above_hull_meV_per_atom": 19, "magnetic_order": "ferrimagnetic", "kind_of_order_is_decided_in_this_method": false}, "notes_on_the_results": {"notes": ["With 2% less and more volume (steps of 0.02 in ln V), and the shape and atoms relaxed, in the same magnetic order, the pressure changes by +2.19 and −2.01 GPa, which is a bulk modulus of 105 GPa. Each 1% of volume changes a by 0.33% and c by 0.34%.", "The integral of the spin density's size, which is 0.47 μB per atom, changes by −3.64% when squeezed and by +2.81% when stretched, so d ln m/d ln V is 1.61. The net moment changes by +0.038 and −0.017 μB per formula unit.", "The remaining notes are on the crystal's structure and ground state.", "The magnetic order is undecided, since the lowest states are too close to rank with confidence."]}, "run_times": {"this_property": ["r²SCAN relaxation in a fixed cell, 5 runs (6 atoms, 864 k-points, spin-polarised): from 10 s to 19 s (both of those: 3 steps) on 16 vCPUs (AMD EPYC), summing to 70 s."]}}